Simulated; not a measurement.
{"formula": "MgGa2Al2", "space_group": "I4/mmm", "property": "electric field gradients and quadrupole couplings", "method": {"name": "r²SCAN", "program": "dft", "known_error": "In our tests on 74 crystals, 83 quadrupole couplings of various elements lay typically 10% from the measured ones, and within 25% four times in five, though small ones can be far off."}, "notes": ["The gradients are for atoms at rest. Vzz is the tensor's principal value of largest size. A coupling is the size of eQVzz/h, for the isotope's tabulated quadrupole moment Q (Stone, IAEA, INDC(NDS)-0833, 2021)."], "caution": "Some of these results are doubtful; see the notes after them.", "structure": {"cell": {"a": 4.104, "c": 11.031}, "sites": [["Mg", "2a", 0, 0, 0], ["Ga", "4e", 0, 0, 0.3915], ["Al", "4d", 0, 0.5, 0.25]], "relaxed_in": "r²SCAN", "starting_structure": "a calculated one from the Alexandria database"}, "values": {"sites": {"Mg": {"Vzz_1e21_V_per_m2": -0.02}, "Ga": {"Vzz_1e21_V_per_m2": -2.68, "asymmetry": 0.0, "isotope": "69Ga", "quadrupole_coupling_size_MHz": 11.1, "highest_NQR_line_MHz": 5.54}, "Al": {"Vzz_1e21_V_per_m2": -0.32, "asymmetry": 0.0, "Vzz_axis": "along c", "isotope": "27Al", "quadrupole_coupling_size_MHz": 1.14, "highest_NQR_line_MHz": 0.343}}}, "ground_state": {"method": "r²SCAN", "program": "dft", "energy_above_hull_meV_per_atom": 58, "magnetic_order": "none"}, "notes_on_the_results": {"notes": ["By Löwdin's projections, Al's p orbital along the axis of Vzz holds 0.78 electrons, and the two across it 0.66 each on average. These counts move charge from anions to cations, so they compare only between sites with like neighbours, and to about 0.03 electron. In our tests an imbalance of under 0.2 electron followed the gradient poorly.", "At Mg and Ga, a coarser mesh of k-points may change the gradient by up to a quarter, or by 0.04 × 10²¹ V/m² where it is small.", "At Mg the asymmetry comes out as 0.00, and 25Mg's coupling and highest NQR line as 0.095 and 0.029 MHz. Only Vzz is given as a value, and it shows only that the gradient is near zero, since in a metal so small a one may be mostly the k-mesh's noise."]}, "run_times": {"this_property": ["r²SCAN single point with electric field gradients, 2 runs (5 atoms): 12 s (2,048 k-points) and 18 s (4,000 k-points) on 4 vCPUs (AMD EPYC).", "r²SCAN single point (5 atoms, 864 k-points): 9 s on 4 vCPUs (Intel Xeon).", "Together these used 2.6 vCPU-minutes."]}}